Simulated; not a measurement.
{"formula": "CsMnI3", "space_group": "P6_3/mmc", "property": "infrared spectrum", "method": {"name": "r²SCAN+U+rVV10 (U = 1.7 eV on Mn), from the harmonic vibrations at Γ and the Born charges, with those charges from Berry phases, and with the electronic permittivity in HSE06", "program": "dft", "known_error": "In our tests of r²SCAN on 200 measured infrared and Raman lines of 41 crystals, half of the frequencies were within 1.6% and nine in ten within 7%, soft ones worst, but no intensity was compared with a measurement; none of those tests was on a magnet."}, "notes": ["By symmetry, the optical modes are A1g + E1g + 3E2g, seen in Raman spectra alone; 2A2u + 3E1u, seen in infrared spectra alone; and A2g + 2B1g + B1u + 2B2u + 2E2u, seen in neither.", "Only a few kinds of bond are examined in naming a mode's motion, so it may also stretch others.", "The magnetic order has less symmetry than the atoms, and the modes are averaged over its domains, so any splitting that it causes is left out.", "The lines are at their harmonic, transverse frequencies. Stability away from Γ wasn't calculated. Intensities are areas, averaged over directions and for a mole of the formula as it's written. A relative one has the largest as 100, and is null where symmetry forbids the line. Brackets give the direction of the field that is absorbed. Only the main shares of the kinetic energy are given.", "The values leave out spin–orbit coupling.", "The remaining notes are on the crystal's structure and ground state.", "In our tests on five chlorides and bromides, the gap in r²SCAN with a U was up to 1.5 eV too narrow.", "With spin–orbit coupling a gap in r²SCAN+U+rVV10 is usually too narrow, so it needn't be nearer the real one than the gap without.", "r²SCAN+U+rVV10 can choose the wrong magnetic order, or give one to a crystal that really has none."], "caution": "Some of these results are doubtful; see the notes after them.", "values": {"infrared_active_lines": 5, "strongest_line_cm-1": 158, "its_intensity_km_per_mol": 187, "total_intensity_km_per_mol": 440, "highest_polar_longitudinal_frequency_cm-1": 179, "lines": [{"frequency_cm-1": 22, "symmetry": "A2g", "relative_intensity": null, "raman_active": false, "kinetic_energy": "I 100%"}, {"frequency_cm-1": 34, "symmetry": "B1g", "relative_intensity": null, "raman_active": false, "kinetic_energy": "Cs 100%"}, {"frequency_cm-1": 36, "symmetry": "E2g", "relative_intensity": null, "raman_active": true, "kinetic_energy": "Cs 82%, I 18%"}, {"frequency_cm-1": 37, "symmetry": "A2u (∥ c)", "relative_intensity": 9, "raman_active": false, "kinetic_energy": "Cs 77%, I 20%"}, {"frequency_cm-1": 45, "symmetry": "E1u (⊥ c)", "relative_intensity": 24, "raman_active": false, "kinetic_energy": "Cs 75%, I 22%"}, {"frequency_cm-1": 51, "symmetry": "B1u", "relative_intensity": null, "raman_active": false, "kinetic_energy": "I 100%"}, {"frequency_cm-1": 54, "symmetry": "E1g", "relative_intensity": null, "raman_active": true, "kinetic_energy": "I 100%"}, {"frequency_cm-1": 62, "symmetry": "E2g", "relative_intensity": null, "raman_active": true, "kinetic_energy": "I 82%, Cs 18%"}, {"frequency_cm-1": 65, "symmetry": "E2u", "relative_intensity": null, "raman_active": false, "kinetic_energy": "I 69%, Mn 31%"}, {"frequency_cm-1": 75, "symmetry": "E1u (⊥ c)", "relative_intensity": 3, "raman_active": false, "kinetic_energy": "I 92%"}, {"frequency_cm-1": 83, "symmetry": "E2g", "relative_intensity": null, "raman_active": true, "kinetic_energy": "I 99%"}, {"frequency_cm-1": 92, "symmetry": "B2u", "relative_intensity": null, "raman_active": false, "kinetic_energy": "I 85%"}, {"frequency_cm-1": 101, "symmetry": "B1g", "relative_intensity": null, "raman_active": false, "kinetic_energy": "I 100%"}, {"frequency_cm-1": 112, "symmetry": "E2u", "relative_intensity": null, "raman_active": false, "kinetic_energy": "Mn 69%, I 31%", "motion": "stretches Mn–I"}, {"frequency_cm-1": 113, "symmetry": "A2u (∥ c)", "relative_intensity": 99, "raman_active": false, "kinetic_energy": "Mn 87%", "motion": "stretches Mn–I"}, {"frequency_cm-1": 120, "symmetry": "A1g", "relative_intensity": null, "raman_active": true, "kinetic_energy": "I 100%"}, {"frequency_cm-1": 158, "symmetry": "E1u (⊥ c)", "relative_intensity": 100, "raman_active": false, "kinetic_energy": "Mn 82%, I 18%", "motion": "stretches Mn–I"}, {"frequency_cm-1": 183, "symmetry": "B2u", "relative_intensity": null, "raman_active": false, "kinetic_energy": "Mn 85%", "motion": "stretches Mn–I"}]}, "structure": {"cell": {"a": 8.157, "c": 6.883}, "sites": [["Cs", "2c", "1/3", "2/3", 0.25], ["Mn", "2a", 0, 0, 0], ["I", "6h", 0.8341, 0.6682, 0.25]], "relaxed_in": "r²SCAN+U+rVV10 (U = 1.7 eV on Mn)", "starting_structure": "a measured one from the Crystallography Open Database"}, "ground_state": {"method": "r²SCAN+U+rVV10", "program": "dft", "energy_above_hull_meV_per_atom": 0, "magnetic_order": "antiferromagnetic"}, "notes_on_the_results": {"notes": ["Those differ slightly, which adds to the error of any difference between the runs, and can by itself fail a check.", "The field's k-mesh was a little too coarse. So HSE06's response is corrected by half of the change that PBEsol+U shows from that mesh to a converged one, since HSE06's electronic permittivity changed by about that share in our tests. Uncorrected, the mean electronic permittivity is 3.72. In our tests HSE06's electronic permittivity was 5% below the measured one in MnO, and 7 to 25% below PBEsol+U's in four oxides.", "The second strongest line, at 113 cm⁻¹, is 99% as strong as the strongest, so a small error could make them change places.", "The Born charges, as means over directions and each element's atoms, are 1.43 for Cs, 2.27 for Mn and −1.23 for I. A line's dipole needn't follow from the mean Born charges, since their principal values run from 1.98 to 2.85 for Mn and from −1.54 to −0.76 for I.", "The remaining notes are on the crystal's structure and ground state.", "The ground state's band edges weren't searched for again with spin–orbit coupling, so its gap with that may be too wide."]}, "run_times": {"this_property": ["r²SCAN+U+rVV10 finite-difference Γ-point phonons with their ground state (20 atoms, 18 k-points, spin-polarised): 4.5 min on 16 vCPUs (Intel Xeon).", "r²SCAN+U+rVV10 single point with Berry-phase polarisation, 13 runs (20 atoms, 24 k-points, spin-polarised): 18 to 51 s each on 16 vCPUs, summing to 7.2 min.", "HSE06 single point (20 atoms, 4 k-points, spin-polarised): 33 s on 16 vCPUs (Intel Xeon).", "HSE06 DFPT permittivity and Born charges with their ground state (20 atoms, 4 k-points, spin-polarised): 24 min on 32 vCPUs (Intel Xeon).", "PBEsol+U single point (20 atoms, 18 k-points, spin-polarised): 23 s on 4 vCPUs (AMD EPYC).", "PBEsol+U single point (20 atoms, 48 k-points, spin-polarised): 19 s on 16 vCPUs (Intel Xeon).", "PBEsol+U single point with band energies, 3 runs (20 atoms, 48 k-points, spin-polarised): from 34 s (bands at 12 k-points) to 1.8 min (bands at 57 k-points) on 16 vCPUs, summing to 4.2 min.", "PBEsol+U DFPT permittivity and Born charges with their ground state (20 atoms, 4 k-points, spin-polarised): 2.8 min on 16 vCPUs (Intel Xeon).", "PBEsol+U DFPT permittivity and Born charges with their ground state (20 atoms, 24 k-points, further k-points of its own for the field's response, spin-polarised): 3.0 min on 16 vCPUs (Intel Xeon).", "Together these used 19 vCPU-hours."]}}